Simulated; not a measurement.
{"formula": "Ba2Sr3GaAl5", "space_group": "P-6m2", "property": "relaxed structure and formation energy", "method": {"name": "r²SCAN", "program": "dft", "known_error": "On alloys and other crystals with few anions or none in our tests, it missed measured formation enthalpies by 0.05 eV per atom and volumes by 1.5% on average. Its competing phases and elements may have used any of our builds. Put on one zero, their energies agreed within 0.13 meV per atom in nine of ten, but about one magnetic run in fifty ended in another state."}, "notes": ["A learned potential took the relaxation's first steps, and DFT finished it. No distortion of lower symmetry was looked for, except any that an order of spins or orbitals brings, so the crystal may be unstable against one.", "The hull is built from a list of measured and predicted phases of these elements, in the same method. Most of those were relaxed by a learned potential and then loosely by DFT, which in a few left the potential's cell as it was.", "The states at the Fermi level are averaged over about 0.1 eV.", "A label such as Sr1 counts that element's sites, in the structure's order.", "Our list of phases has no other structure of this formula, so none was compared."], "caution": "Some of these results are doubtful; see the notes after them.", "structure": {"cell": {"a": 5.89, "c": 10.946}, "sites": [["Ba", "2g", 0, 0, 0.1954], ["Sr", "1c", "1/3", "2/3", 0], ["Sr", "2i", "2/3", "1/3", 0.3265], ["Ga", "1e", "2/3", "1/3", 0], ["Al", "2h", "1/3", "2/3", 0.3134], ["Al", "3k", 0.1596, 0.8404, 0.5]], "relaxed_in": "r²SCAN", "before_relaxation": {"source": "a calculated one from the Open Quantum Materials Database", "space_group": "P-6m2", "cell": {"a": 5.923, "c": 10.93}, "sites": [["Ba", "2g", 0, 0, 0.1977], ["Sr", "1c", "1/3", "2/3", 0], ["Sr", "2i", "2/3", "1/3", 0.3286], ["Ga", "1e", "2/3", "1/3", 0], ["Al", "2h", "1/3", "2/3", 0.3127], ["Al", "3k", 0.1583, 0.8417, 0.5]]}}, "values": {"formation_energy_eV_per_atom": -0.308, "energy_above_hull_meV_per_atom": 21, "cohesive_energy_eV_per_atom": 3.06, "band_gap_eV": 0.0, "states_at_fermi_level_per_eV_per_atom": 0.63, "unenhanced_sommerfeld_coefficient_mJ_per_K2_per_mol_of_atoms": 1.49, "density_g_per_cm3": 3.75, "volume_Å3_per_atom": 29.89, "magnetic_order": "ferromagnetic", "kind_of_order_is_decided_in_this_method": false, "net_moment_μB_per_formula_unit": 0.23, "dimensions_of_bonding": 3, "is_polar": false, "nearest_neighbours_Å": {"Al–Al": 2.7, "Sr–Al": 3.4, "Sr–Ga": 3.4, "Ba–Al": 3.64}, "neighbours": {"Ba": "6 Al (3 at 3.64 and 3 at 3.71 Å), 6 Sr (3 at 3.69 and 3 at 4.02 Å), 3 Ga at 4.02 Å and 1 Ba at 4.28 Å", "Sr1": "3 Ga at 3.40 Å, 2 Al at 3.43 Å and 6 Ba at 4.02 Å", "Sr2": "9 Al (3 at 3.40 and 6 at 3.50 Å), 1 Ga at 3.57 Å, 3 Ba at 3.69 Å and 1 Sr at 3.80 Å", "Ga": "5 Sr (3 at 3.40 and 2 at 3.57 Å) and 6 Ba at 4.02 Å", "Al1": "3 Al at 2.70 Å, 4 Sr (3 at 3.40 and 1 at 3.43 Å) and 3 Ba at 3.64 Å", "Al2": "6 Al (2 at 2.70, 2 at 2.82 and 2 at 3.07 Å), 4 Sr at 3.50 Å and 2 Ba at 3.71 Å [icosahedron]"}, "lowest_mixture_of_other_formulas": [{"formula": "Sr8Al7", "space_group": "P2_13", "share_of_atoms": 0.338, "formation_energy_eV_per_atom": -0.244, "structure_is_from": "the Materials Project"}, {"formula": "Ba4Al5", "space_group": "P6_3/mmc", "share_of_atoms": 0.32, "formation_energy_eV_per_atom": -0.292, "structure_is_from": "the Materials Project"}, {"formula": "BaSr2Ga2Al3", "space_group": "P6_3/mmc", "share_of_atoms": 0.318, "formation_energy_eV_per_atom": -0.445, "structure_is_from": "our own calculations"}, {"formula": "Sr8Ga7", "space_group": "P2_13", "share_of_atoms": 0.024, "formation_energy_eV_per_atom": -0.481, "structure_is_from": "the Materials Project"}], "energy_above_that_mixture_meV_per_atom": 21}, "notes_on_the_results": {"notes": ["The formation energy is relative to bcc Ba, fcc Sr (ferromagnetic in r²SCAN, unlike the real metal; the moments lower that metal by about 8 meV per Sr atom), α-Ga and fcc Al.", "The magnetic order is undecided, since the lowest states are too close to rank with confidence. DFT often gives a metal weak moments that the real one lacks, so this one's may not be real."]}, "run_times": {"relaxation_and_ground_state": ["The learned potential PET-MAD, first guess at the structure, which DFT may not use (11 atoms): 17 s on 4 vCPUs (AMD EPYC).", "r²SCAN single point, 5 runs (11 atoms): from 14 s (144 k-points, spin-polarised, light settings) to 30 s (405 k-points) on 4 vCPUs (AMD EPYC), summing to 98 s.", "r²SCAN single point, 4 runs (spin-polarised): from 17 s to 22 s (both of those: 22 atoms, 72 k-points, light settings) on 16 vCPUs (AMD EPYC), summing to 79 s.", "r²SCAN relaxation (11 atoms, 196 k-points, spin-polarised, 4 steps): 26 s on 16 vCPUs (AMD EPYC).", "r²SCAN single point with band energies (11 atoms, 405 k-points, bands at 84 k-points, spin-polarised): 58 s on 16 vCPUs (Intel Xeon).", "Together these used 51 vCPU-minutes."]}}